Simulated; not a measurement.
{"formula": "Sr2CaPd2Pt7", "space_group": "R-3m", "property": "relaxed structure and formation energy", "method": {"name": "r²SCAN", "program": "our DFT code", "known_error": "On alloys and other crystals with few anions or none in our tests, it missed measured formation enthalpies by 0.05 eV per atom and volumes by 1.5% on average. Its competing phases and elements may have used any of our builds. Put on one zero, their energies agreed within 0.13 meV per atom in nine of ten, but about one magnetic run in fifty ended in another state."}, "notes": ["A learned potential took the relaxation's first steps, and DFT finished it. No distortion of lower symmetry was looked for, except any that an order of spins or orbitals brings, so the crystal may be unstable against one.", "The values with spin–orbit coupling rest on a further run, with no atom moved. All the others leave it out. In our tests on six compounds, our DFT code and VASP differed by 0.01 eV per atom on average in the coupling's effect on the formation energy.", "The hull is built from a list of measured and predicted phases of these elements, in the same method. Most of those were relaxed by a learned potential and then loosely by DFT, which in a few left the potential's cell as it was.", "In our tests the cohesive energies of 22 transition metals missed by 0.4 eV per atom on average, and a compound carries its elements' errors in proportion.", "The states at the Fermi level are averaged over about 0.1 eV.", "A label such as Pt1 counts that element's sites, in the structure's order.", "The formation energy is relative to fcc Sr (ferromagnetic in r²SCAN, unlike the real metal; the moments lower that metal by about 8 meV per Sr atom), fcc Ca, fcc Pd (ferromagnetic in r²SCAN, unlike the real metal; the moments lower that metal by about 10 meV per Pd atom) and fcc Pt.", "Our list of phases has no other structure of this formula, so none was compared."], "values": {"formation_energy_eV_per_atom": -0.766, "energy_above_hull_meV_per_atom": 40, "cohesive_energy_eV_per_atom": 5.24, "band_gap_eV": 0.0, "states_at_fermi_level_per_eV_per_atom": 0.56, "unenhanced_sommerfeld_coefficient_mJ_per_K2_per_mol_of_atoms": 1.32, "density_g_per_cm3": 13.09, "volume_Å3_per_atom": 18.96, "magnetic_order": "none", "formation_energy_with_spin_orbit_eV_per_atom": -0.74, "band_gap_with_spin_orbit_eV": 0.0, "states_at_fermi_level_with_spin_orbit_per_eV_per_atom": 0.55, "dimensions_of_bonding": 3, "is_polar": false, "nearest_neighbours_Å": {"Pd–Pt": 2.69, "Pt–Pt": 2.7, "Sr–Pt": 3.12, "Ca–Pd": 3.13}, "neighbours": {"Sr": "12 Pt (6 at 3.12, 3 at 3.21 and 3 at 3.32 Å), 3 Sr at 3.43 Å and 1 Ca at 3.77 Å", "Ca": "6 Pd at 3.13 Å, 12 Pt at 3.51 Å and 2 Sr at 3.77 Å", "Pd": "6 Pt (3 at 2.69 and 3 at 2.76 Å), 3 Ca at 3.13 Å and 3 Pd at 3.13 Å", "Pt1": "6 Pt at 2.73 Å and 6 Sr at 3.21 Å [icosahedron]", "Pt2": "2 Pd at 2.69 and 2.76 Å, 5 Pt (2 at 2.70 and 3 at 2.73 Å), 3 Sr (2 at 3.12 and 1 at 3.32 Å) and 2 Ca at 3.51 Å [icosahedron]"}, "lowest_mixture_of_other_formulas": [{"formula": "Sr3Pd2Pt7", "space_group": "R-3m", "share_of_atoms": 0.5, "formation_energy_eV_per_atom": -0.781, "structure_is_from": "OQMD"}, {"formula": "SrCa2Pd2Pt7", "space_group": "R-3m", "share_of_atoms": 0.5, "formation_energy_eV_per_atom": -0.831, "structure_is_from": "OQMD"}], "energy_above_that_mixture_meV_per_atom": 40}, "structure": {"cell": {"a": 5.424, "c": 26.785}, "sites": [["Sr", "6c", 0, 0, 0.1407], ["Ca", "3a", 0, 0, 0], ["Pd", "6c", 0, 0, 0.332], ["Pt", "3b", 0, 0, 0.5], ["Pt", "18h", 0.1658, 0.8342, 0.2502]], "relaxed_in": "r²SCAN", "before_relaxation": {"source": "a calculated one from the Open Quantum Materials Database", "space_group": "R-3m", "cell": {"a": 5.46, "c": 27.087}, "sites": [["Sr", "6c", 0, 0, 0.1408], ["Ca", "3a", 0, 0, 0], ["Pd", "6c", 0, 0, 0.3321], ["Pt", "3b", 0, 0, 0.5], ["Pt", "18h", 0.1658, 0.8342, 0.2501]]}}, "notes_on_the_results": {"notes": ["No lower state came from starting with parallel spins."]}, "run_times": {"relaxation_and_ground_state": ["The learned potential PET-MAD, first guess at the structure, which DFT may not use (12 atoms): 13 s on 4 vCPUs (AMD EPYC).", "Our DFT code, r²SCAN single point, 5 runs (12 atoms): from 15 s (49 k-points, spin-polarised) to 38 s (500 k-points) on 4 vCPUs (Intel Xeon), summing to 2.2 min.", "Our DFT code, r²SCAN relaxation, 2 runs (12 atoms): 11 s (196 k-points, 5 steps) and 17 s (500 k-points, 4 steps) on 16 vCPUs (Intel Xeon).", "Our DFT code, r²SCAN single point with band energies (12 atoms, 242 k-points, bands at 98 k-points): 16 s on 16 vCPUs (Intel Xeon).", "Our DFT code, r²SCAN single point with density of states (12 atoms, 108 k-points, 864-point k-mesh for the density of states): 13 s on 16 vCPUs (Intel Xeon).", "Our DFT code, r²SCAN+SOC single point with density of states (12 atoms, 108 k-points, 864-point k-mesh for the density of states): 41 s on 16 vCPUs (Intel Xeon).", "Together these used 36 vCPU-minutes."]}}